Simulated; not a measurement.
{"formula": "LaPt2SnSi", "space_group": "P4/nmm", "property": "optical response and colour of a metal", "method": {"name": "r²SCAN", "program": "dft", "known_error": "In our tests on 21 metals, its reflectance near 633 nm missed the measured one by 4 percentage points in the median, but by 19 to 28 in copper, TiN and AuAl₂, and in an earlier test by 38 in VN."}, "notes": ["The spectrum is that of independent particles, without local fields or spin–orbit coupling. The free electrons' damping isn't calculated, but taken as 0.1 eV. The transitions between bands are smeared by 0.1 eV, and their lifetimes, which would smooth peaks and dips, are left out.", "A reflectance is a flat surface's at normal incidence, and the colour is that of its mirror reflection in daylight. They and ε are means over polarisations. The film is free-standing and has that mean ε, and the sunlight is AM1.5G. The sphere is far smaller than the wavelength, and a value for a range is a mean over photon energy. The dip is the lowest clear local minimum from 390 to 750 nm, and its place is only rough.", "r²SCAN misplaces the f levels of La, so the transitions from or to them are unreliable.", "The lowest plasmon is taken as the first energy at which ε₁ rises through zero with an ε₂ under 2, or under 5 if that zero is sharp. The strongest peak of energy loss can lie far higher. Over 8 eV ε₁ often grazes zero, so the plasmon can be many eV wide, and another zero could have counted. Its energy hasn't been tested against measurement."], "values": {"unscreened_plasma_energy_of_free_electrons_eV": 4.76, "least_unscreened_plasma_energy_over_polarisations_eV": 3.58, "polarisation_of_plasmon_and_onset": "across c", "lowest_plasmon_eV": 14.46, "interband_onset_eV": null, "reflectance_percent": {"450 nm": 42, "550 nm": 50, "633 nm": 54, "650 nm": 54}, "permittivity_at_633_nm": {"ε1": -2.0, "ε2": 20}, "dip_in_reflectance": {"wavelength_nm": 410, "reflectance_percent": 35}, "interband_ε2": {"0.5 eV": 41, "0.75 eV": 30, "1 eV": 24, "1.25 eV": 20, "1.5 eV": 15, "2 eV": 19, "3 eV": 8.4, "5 eV": 8.9}, "plasmonic_quality_−ε1/ε2_at_633_nm": 0.1, "colour_CIELAB": {"L*": 76, "a*": 1, "b*": 9, "C*": 9}, "sunlight_absorbed_by_an_opaque_piece_percent": 44, "daylight_through_a_10_nm_film_percent": 31, "width_of_hyperbolic_range_eV": 0.0, "absorption_of_a_small_sphere_in_water_um2_per_um3": {"400 to 700 nm": 20, "700 to 1350 nm": 7.4}, "mean_interband_ε2_from_800_to_2500_nm": 25}, "structure": {"origin_choice": 2, "cell": {"a": 4.379, "c": 10.595}, "sites": [["La", "2c", 0.25, 0.25, 0.2334], ["Pt", "2a", 0.75, 0.25, 0], ["Pt", "2c", 0.25, 0.25, 0.6608], ["Sn", "2b", 0.75, 0.25, 0.5], ["Si", "2c", 0.25, 0.25, 0.8853]], "relaxed_in": "r²SCAN", "starting_structure": "a calculated one from the Open Quantum Materials Database"}, "ground_state": {"method": "r²SCAN", "program": "dft", "energy_above_hull_meV_per_atom": 0, "magnetic_order": "none"}, "notes_on_the_results": {"notes": ["The free electrons' plasma energy is 4.76 eV (5.3 across c and 3.6 along c). The plasmon is given for light polarised across c, where the crystal conducts best. That polarisation's ε₁ first rises through zero at 1.52 eV, but with an ε₂ of 15 that is too damped to count as a plasmon. The lowest zero that is sharp, or has little loss, is the plasmon at 14.46 eV.", "Up to 8 eV, the mean ε₂ of the transitions between bands has local peaks of 20 at 1.9 eV and 10 at 4.5 eV. For light polarised across c, the ε₂ of the transitions between bands is already over 1 at 0.3 eV, the lowest energy that is looked at, so no onset is given. A clear window, in which it stays under 1 just above the plasmon, is looked for only where the plasmon lies under 5 eV.", "At 633 nm, by axis, ε is −2.6 + 25i across c and −0.89 + 11i along c. Depending on the polarisation, it reflects 59% across c and 45% along c, a contrast of 14 points.", "Between 0.5 and 5 eV, a small sphere of it in water absorbs with its most prominent peak at 2.84 eV, where its cross-section for each volume is 29 μm² per μm³ and ε is −0.27 + 8.5i for the polarisation that absorbs most. By 5 eV that cross-section has risen further, to 49. The sphere's plasmon needs ε₁ near −3.5 and a small ε₂.", "From 4.99 eV to 6.30 eV, ε₁ is negative for one polarisation and positive for another, and that is the widest of several such stretches. But to count as hyperbolic it has to be larger in size than ε₂ in both, and no such range is 0.05 eV wide. Within that stretch it comes nearest at 5.68 eV, where ε is 1.4 + 7.8i across c and −3.0 + 9.0i along c."]}, "run_times": {"this_property": ["r²SCAN single point with independent-particle optics (10 atoms, 294 k-points, 147-point k-mesh for the optics, 171 bands, k·p interpolation between the k-points): 77 s on 4 vCPUs (AMD EPYC)."]}}